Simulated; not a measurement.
{"material": "amorphous Sb₃₄Se₃₇S₂₉", "family": "infrared chalcogenide glasses", "design": {"base": "Se", "second": "S", "second_percent": 29, "third": "Sb", "third_percent": 34, "fourth": null, "fourth_percent": 0}, "nominal_atomic_percent": {"S": 29.0, "Sb": 34.0, "Se": 37.0}, "method": "One cell of this glass. A learned potential (a NEP) made a melt of about 100 atoms at 1400 K. The DFT code then cooled it on r²SCAN+rVV10's own forces, from 1200 to 300 K at 14 K/ps under 0.3 GPa, at Γ, with large-core PAW datasets, a cutoff of 300 eV, a smearing of 0.15 eV, steps of 7 fs and a loose convergence of the electrons. It then relaxed the atoms and the volume at 0 K, with its usual datasets. One cell's values scatter about the glass's. The load was chosen to bring six trial glasses near their measured densities when a learned potential cooled them. So fast a quench leaves more disorder than a real glass has, and the composition may really crystallise or unmix. The DFT code calculated the cells in r²SCAN+rVV10 at Γ, without spin. A cell counts as relaxed if no force is over 0.15 eV/Å. A learned potential proposes how the ions follow a strain or a field, and directions in which it slides are pinned. That can leave one cell's modulus a fifth too high. The moduli are Voigt's averages, an upper bound. Neighbours are counted within 0.4 Å of the sum of their covalent radii but not across four-membered rings, and their means are over the atoms. The mean bond length averages each kind of bond's median. The formation energy is from the elements' crystals, in the same build and at the same cutoff but on their own k-meshes, with no correction. The electrons' responses are plain r²SCAN's. ε∞ and the Born charges are by perturbation theory, on a shifted 2×2×2 mesh. The spectrum is the DFT code's, of independent electrons on a 2×2×2 mesh, with the empty bands raised by HSE06's shift. Tauc's line is fitted where α is 100,000 to 400,000 per cm. The index is at 1550 nm, from that spectrum alone. The index leaves out the defects' absorption, below the Tauc gap or under 0.25 eV in r²SCAN. From that cut up to the foot of the range of Tauc's fit, or to 0.2 eV above the cut if that is higher, ε₂ is capped by a curve of Tauc's form, (1 − cut/E)², which is scaled to meet the spectrum there, so that ε₂ falls to zero with no step. That shape is a choice. The cut, and the share of ε₂ that the cap keeps, are the whole glass's. A nearly gapless cell's index can be a fifth from the others'. In plain r²SCAN this cell's gap is 1.39 eV at Γ, but 1.31 eV on the spectrum's mesh, so a gap at Γ overstates its band gap.", "check_against_measurements": "None of these values has been checked against measurements.", "atoms_in_the_cell": {"S": 29, "Sb": 34, "Se": 37}, "density_g_per_cm3": 4.424, "youngs_modulus_gpa": null, "mean_coordination": 2.38, "mean_bond_length_angstrom": 2.524, "formation_energy_ev_per_atom": -0.153, "static_dielectric_constant": 15.315, "refractive_index": 2.845, "tauc_gap_ev": 1.601, "bulk_modulus_gpa": null, "shear_modulus_gpa": null, "electronic_dielectric_constant": 8.28, "hse06_gap_between_levels_at_gamma_ev": 1.837, "failures": [], "structure_relaxed_by_dft": {"cubic_cell_side_angstrom": 14.422, "positions_angstrom": {"S": [[13.37, 0.333, 11.3], [11.147, 8.512, 10.274], [10.654, 12.128, 11.071], [0.527, 1.783, 0.234], [5.867, 4.844, 10.842], [8.813, 11.519, 10.406], [10.587, 9.592, 13.476], [1.518, 12.822, 10.537], [14.088, 2.734, 3.445], [13.205, 7.69, 0.645], [7.184, 3.209, 3.626], [3.822, 8.397, 5.431], [12.164, 4.038, 0.428], [8.393, 12.007, 0.921], [5.328, 9.378, 8.682], [11.85, 6.258, 5.516], [7.62, 6.859, 4.218], [1.527, 4.77, 8.287], [10.505, 4.645, 3.252], [6.729, 0.052, 10.128], [5.978, 0.517, 2.515], [0.719, 7.828, 3.943], [7.01, 5.762, 12.26], [11.907, 7.78, 4.135], [12.044, 1.042, 12.683], [13.859, 13.076, 8.288], [2.339, 2.026, 11.025], [8.82, 14.359, 13.278], [7.101, 11.861, 7.304]], "Sb": [[10.83, 8.258, 1.094], [1.254, 7.524, 12.542], [3.448, 3.437, 9.322], [7.881, 9.866, 1.988], [12.326, 10.67, 9.9], [1.589, 14.419, 6.388], [10.754, 4.801, 11.062], [8.717, 4.733, 4.92], [1.26, 13.135, 13.022], [12.821, 1.916, 1.484], [1.847, 3.698, 12.892], [9.753, 4.201, 0.946], [13.597, 6.328, 2.711], [5.474, 4.768, 2.761], [7.791, 7.996, 11.384], [3.093, 12.37, 3.244], [0.508, 10.905, 7.45], [6.717, 1.789, 0.471], [1.745, 2.957, 2.149], [8.407, 13.372, 8.657], [10.571, 8.266, 7.9], [3.607, 7.682, 9.012], [5.374, 2.324, 5.976], [14.337, 10.576, 1.348], [7.436, 3.643, 9.265], [3.489, 11.465, 10.746], [6.8, 13.318, 12.307], [2.942, 7.02, 3.54], [12.124, 13.693, 6.695], [10.7, 11.86, 14.415], [14.062, 2.368, 9.93], [4.984, 7.979, 14.271], [9.978, 0.965, 11.318], [7.105, 12.96, 5.063]], "Se": [[5.168, 0.799, 13.149], [3.107, 5.889, 11.895], [14.032, 11.065, 13.196], [5.25, 9.76, 1.757], [7.314, 6.451, 2.066], [2.863, 4.598, 4.843], [2.496, 8.707, 0.028], [4.922, 3.731, 0.494], [11.514, 2.99, 9.377], [9.107, 5.645, 9.163], [10.434, 2.006, 6.178], [9.737, 6.401, 13.958], [3.158, 0.31, 4.318], [2.155, 8.307, 6.88], [1.484, 5.358, 1.139], [7.964, 10.426, 4.467], [13.836, 13.266, 4.706], [5.97, 4.552, 7.249], [10.086, 1.097, 4.025], [3.552, 11.877, 13.246], [1.887, 9.157, 10.427], [2.717, 12.169, 7.003], [11.211, 10.799, 7.564], [12.809, 1.782, 6.495], [7.474, 1.051, 6.653], [9.624, 13.217, 4.351], [1.072, 12.99, 1.677], [1.006, 4.132, 6.247], [14.123, 10.951, 4.926], [3.779, 1.291, 7.937], [11.907, 11.1, 2.224], [5.247, 12.95, 1.833], [6.96, 7.874, 8.882], [8.979, 3.22, 12.162], [13.968, 4.203, 11.753], [12.791, 7.037, 7.387], [5.785, 9.433, 12.269]]}}, "notes_on_the_results": {"why_null": "Values of youngs_modulus_gpa, bulk_modulus_gpa and shear_modulus_gpa that aren't known to be sound are left out."}, "run_times": ["melt and quench on a learned NEP in LAMMPS, and an anneal on PET-MAD-S 1.6, of which only 4 hot melts are used here, 6 runs (100 atoms): 720 to 967 s each on 4 vCPUs (Intel Xeon).", "r²SCAN+rVV10 dynamics in the DFT code, for one of a quench's four stages, 16 runs (100 atoms): 242 to 426 s each on one H100.", "r²SCAN+rVV10 relaxation, 4 runs (100 atoms): 123 to 382 s each on 8 vCPUs (AMD EPYC).", "r²SCAN optical spectrum and HSE06 levels in the DFT code, 4 runs (100 atoms): 103 to 142 s each on 16 vCPUs (AMD EPYC).", "r²SCAN+rVV10 elastic constants in the DFT code, with the ions' moves proposed by the learned potential PET-MAD-S 1.6, 4 runs (100 atoms): 155 to 325 s each on 16 vCPUs (AMD EPYC, Intel Xeon).", "r²SCAN response to a field in the DFT code, 4 runs (100 atoms): 20 to 25 s each on one H100.", "r²SCAN+rVV10 force constants in the DFT code, along moves proposed by the learned potential PET-MAD-S 1.6, 4 runs (100 atoms): 140 to 276 s each on 16 vCPUs (AMD EPYC, Intel Xeon)."]}